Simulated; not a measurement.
{"material": "amorphous Ti₀.₈Al₀.₂O₁.₉ on InGaAs₂", "family": "amorphous insulators on silicon, germanium and other cubic channels", "design": {"channel": "InGaAs2", "host": "Ti", "guest": "Al", "share": 0.2, "nitrogen": 0}, "what": "one cell of amorphous Ti₀.₈Al₀.₂O₁.₉", "formula": "Al8Ti32O76", "method": "Quenched from the melt with the learned potential PET-MAD, which also gave the vibrations, and relaxed with its cell in r²SCAN (our DFT code). The gap with vibrations is from one snapshot, so its difference from the gap at rest is noisy. A gap is at Γ. It passes over one filled level for every 20 anions, and up to as many empty ones that are spread over fewer than ten atoms. The number of empty levels that are passed over is 3 in r²SCAN, 3 in HSE06, and in dielectric-dependent PBE0 3 at rest and 4 in the snapshot. So those four gaps may not all end on the same level. With 3 empty levels passed over in each, and the same filled ones, the gaps would be 3.34, 4.57, 5.30 and 4.98 eV. Our DFT code is version 0.2.0, and VASP is version 6.6.1, in our patched build r10. PET-MAD gives forces in two ways, as the gradient of its energy and by a quicker direct prediction, which needn't agree with it. This cell was quenched with the gradient, and the glasses in the method's own check against measurements with the direct forces. The optical permittivity is from r²SCAN in VASP.", "check_against_measurements": {"summary": "This method failed its check, against internal photoemission from one group on 12 channels and photoemission from seven groups on silicon. Between channels, a change in the insulator's conduction edge over the channel's valence edge was 0.68 eV off (root mean square), where 0.5 was allowed and predicting no change gives 0.70. A change of insulator was 0.69 eV off for electrons, against 0.64, and 0.87 for holes, against 0.92. Without silica, both were about twice as far off as predicting no change. Against internal photoemission, the conduction edges of insulators other than silica lay 0.5 eV too low on silicon, on average, and 0.5 eV too high on germanium. Barriers for holes were 0.7 eV too high on average, and Al₂O₃'s and HfO₂'s on silicon 0.9 to 2.3 eV too high. Nine of the alloy channels weren't compared, SiGe among them. The channel's gap, which the barrier for electrons subtracts, is unchecked, as are the density, the permittivity and the bonds.", "properties": {}}, "caveats": ["By our own rule, a cell is partly crystallised if its cations' strongest Bragg peak is over half a perfect crystal's. Glassy ones have 0.15 to 0.4 of it, and some lie between.", "The hybrid's gaps of these glasses can miss those of real films by about 2 eV either way. Silica's is 9.9 eV against a measured 8.9 (Afanas'ev and Stesmans, 2000)."], "quench_ps": 13.8, "partly_crystallised": false, "density_g_cm3": 3.129, "optical_permittivity_zz": 4.07, "gap_ev": {"r2scan": 3.338, "hse06": 4.569, "dielectric_dependent_pbe0": 5.297, "dielectric_dependent_pbe0_with_vibrations": 5.043}, "cations": {"Al": {"anions_around": 4.625, "median_bond_angstrom": 1.811}, "Ti": {"anions_around": 5.188, "median_bond_angstrom": 1.902}}, "largest_force_left_ev_angstrom": 0.042, "structure_from_learned_potential": {"lattice_angstrom": [[11.818, 0.0, 0.0], [0.0, 11.818, 0.0], [0.0, 0.0, 11.818]], "sites_fractional": [["O", 0.8065, 0.1049, 0.2239], ["O", 0.4756, 0.6004, 0.852], ["O", 0.1488, 0.3031, 0.1505], ["O", 0.3058, 0.8774, 0.8136], ["O", 0.715, 0.0483, 0.9161], ["O", 0.2071, 0.8812, 0.3066], ["O", 0.5399, 0.3228, 0.6676], ["Ti", 0.8227, 0.7682, 0.7097], ["O", 0.6618, 0.4428, 0.8114], ["O", 0.472, 0.7628, 0.6717], ["O", 0.0067, 0.5528, 0.9362], ["O", 0.0572, 0.0736, 0.8599], ["O", 0.5093, 0.5519, 0.5885], ["O", 0.4583, 0.034, 0.6967], ["Ti", 0.771, 0.7639, 0.3623], ["O", 0.8935, 0.8234, 0.5874], ["Ti", 0.1995, 0.9354, 0.447], ["Ti", 0.952, 0.6926, 0.9305], ["O", 0.1191, 0.8838, 0.6992], ["O", 0.8914, 0.7256, 0.0781], ["O", 0.4409, 0.9092, 0.138], ["Ti", 0.1091, 0.3444, 0.2995], ["Ti", 0.4169, 0.0665, 0.0922], ["Ti", 0.5809, 0.5853, 0.2304], ["Ti", 0.3718, 0.4824, 0.3773], ["O", 0.645, 0.5102, 0.3801], ["Ti", 0.5285, 0.1722, 0.6295], ["O", 0.7279, 0.4438, 0.5854], ["O", 0.5845, 0.0552, 0.1018], ["Al", 0.0262, 0.4559, 0.8259], ["Ti", 0.8772, 0.4348, 0.5996], ["Ti", 0.29, 0.352, 0.1259], ["O", 0.1148, 0.6157, 0.4908], ["O", 0.807, 0.1012, 0.4978], ["O", 0.9769, 0.24, 0.3029], ["O", 0.5156, 0.6441, 0.1022], ["Al", 0.4252, 0.3945, 0.594], ["O", 0.7203, 0.5668, 0.1663], ["O", 0.8908, 0.2689, 0.5918], ["O", 0.2668, 0.0734, 0.438], ["Ti", 0.518, 0.4029, 0.8221], ["O", 0.1043, 0.4818, 0.6992], ["Al", 0.2539, 0.819, 0.6816], ["O", 0.9071, 0.5775, 0.5533], ["O", 0.1519, 0.1273, 0.6408], ["Al", 0.8208, 0.1566, 0.6628], ["O", 0.5172, 0.4403, 0.9861], ["O", 0.7135, 0.6453, 0.6902], ["O", 0.6985, 0.8716, 0.7217], ["Ti", 0.2231, 0.813, 0.9419], ["Ti", 0.2352, 0.1915, 0.5279], ["Ti", 0.5854, 0.9039, 0.1662], ["Al", 0.4286, 0.6183, 0.709], ["O", 0.2936, 0.0867, 0.1805], ["O", 0.9321, 0.4059, 0.4443], ["O", 0.6708, 0.8375, 0.0347], ["O", 0.5764, 0.1537, 0.4883], ["Ti", 0.9827, 0.5683, 0.4153], ["O", 0.3096, 0.4733, 0.0422], ["O", 0.6006, 0.9346, 0.5314], ["Ti", 0.1925, 0.5575, 0.6056], ["Ti", 0.0673, 0.0235, 0.7168], ["O", 0.3788, 0.0601, 0.9492], ["O", 0.6737, 0.149, 0.706], ["O", 0.5459, 0.2548, 0.8802], ["O", 0.8871, 0.4444, 0.7612], ["Ti", 0.4172, 0.5881, 0.9949], ["Al", 0.9447, 0.1397, 0.1895], ["O", 0.2759, 0.6664, 0.6879], ["O", 0.6044, 0.9804, 0.3022], ["O", 0.6881, 0.7093, 0.4741], ["O", 0.085, 0.7657, 0.9075], ["O", 0.5369, 0.4327, 0.2064], ["Ti", 0.6516, 0.5699, 0.5355], ["O", 0.8977, 0.6782, 0.3461], ["Al", 0.6897, 0.1497, 0.1547], ["O", 0.5401, 0.9042, 0.8466], ["Ti", 0.8758, 0.2572, 0.4277], ["O", 0.2829, 0.8573, 0.5437], ["O", 0.7994, 0.9122, 0.4009], ["Ti", 0.9032, 0.9592, 0.5172], ["O", 0.3667, 0.2469, 0.5881], ["O", 0.198, 0.9082, 0.0533], ["O", 0.1625, 0.293, 0.438], ["O", 0.9084, 0.6576, 0.7763], ["O", 0.6001, 0.2452, 0.2274], ["Ti", 0.6639, 0.0266, 0.4334], ["O", 0.3908, 0.4572, 0.7309], ["O", 0.9156, 0.0369, 0.6668], ["Ti", 0.9799, 0.2003, 0.9079], ["O", 0.305, 0.478, 0.5234], ["Ti", 0.7466, 0.6921, 0.0788], ["O", 0.9439, 0.1917, 0.0514], ["O", 0.31, 0.6986, 0.9869], ["O", 0.7583, 0.6209, 0.9381], ["O", 0.6937, 0.2465, 0.0337], ["O", 0.7405, 0.2992, 0.3864], ["Ti", 0.1828, 0.9784, 0.188], ["Ti", 0.5531, 0.3214, 0.0739], ["Ti", 0.6031, 0.357, 0.3428], ["Ti", 0.6964, 0.8996, 0.889], ["O", 0.8386, 0.8321, 0.8635], ["Al", 0.4139, 0.9814, 0.8328], ["O", 0.059, 0.3223, 0.8765], ["O", 0.4751, 0.375, 0.4353], ["O", 0.0449, 0.9693, 0.4732], ["O", 0.6697, 0.7631, 0.2376], ["O", 0.4395, 0.6018, 0.3271], ["O", 0.8435, 0.2104, 0.8166], ["Ti", 0.5504, 0.8882, 0.6735], ["Ti", 0.6943, 0.1911, 0.8747], ["O", 0.4153, 0.2492, 0.0897], ["O", 0.0479, 0.0365, 0.2041], ["Ti", 0.7707, 0.55, 0.8022], ["O", 0.2864, 0.4041, 0.2745], ["O", 0.0639, 0.4864, 0.3006]]}, "structure_after_r2scan": {"lattice_angstrom": [[11.63, 0.271, 0.165], [0.271, 11.397, -0.055], [0.165, -0.055, 11.873]], "sites_fractional": [["O", 0.8044, 0.1105, 0.2202], ["O", 0.4814, 0.5904, 0.8392], ["O", 0.1675, 0.3089, 0.1642], ["O", 0.3009, 0.9185, 0.7992], ["O", 0.7013, 0.0591, 0.9231], ["O", 0.2247, 0.8634, 0.2885], ["O", 0.5575, 0.3272, 0.6461], ["Ti", 0.8192, 0.7596, 0.7169], ["O", 0.6716, 0.3929, 0.8326], ["O", 0.4518, 0.7766, 0.6739], ["O", 0.0279, 0.5509, 0.9314], ["O", 0.0747, 0.0524, 0.8654], ["O", 0.5178, 0.5494, 0.5894], ["O", 0.4705, 0.0468, 0.7038], ["Ti", 0.7387, 0.7731, 0.3564], ["O", 0.9089, 0.8088, 0.6012], ["Ti", 0.2182, 0.9242, 0.4285], ["Ti", 0.9393, 0.6825, 0.9354], ["O", 0.1325, 0.8488, 0.7254], ["O", 0.8615, 0.6876, 0.082], ["O", 0.4386, 0.9236, 0.1548], ["Ti", 0.1085, 0.3495, 0.3054], ["Ti", 0.4133, 0.0998, 0.1071], ["Ti", 0.5148, 0.6211, 0.2123], ["Ti", 0.3747, 0.4936, 0.3701], ["O", 0.6619, 0.4881, 0.4114], ["Ti", 0.5512, 0.1725, 0.6189], ["O", 0.7497, 0.4472, 0.6332], ["O", 0.5835, 0.0726, 0.1354], ["Al", 0.037, 0.4467, 0.8245], ["Ti", 0.9132, 0.4362, 0.6115], ["Ti", 0.2994, 0.3842, 0.1445], ["O", 0.0998, 0.6216, 0.4789], ["O", 0.8335, 0.0974, 0.5027], ["O", 0.9968, 0.2217, 0.3054], ["O", 0.4493, 0.6717, 0.087], ["Al", 0.4285, 0.3945, 0.5838], ["O", 0.6414, 0.5274, 0.131], ["O", 0.916, 0.2664, 0.6065], ["O", 0.2972, 0.0589, 0.4283], ["Ti", 0.51, 0.392, 0.8169], ["O", 0.0812, 0.4781, 0.6785], ["Al", 0.2876, 0.8164, 0.6781], ["O", 0.8707, 0.5738, 0.5328], ["O", 0.175, 0.1044, 0.6359], ["Al", 0.8439, 0.1546, 0.6779], ["O", 0.4894, 0.4313, 0.9765], ["O", 0.7006, 0.652, 0.7001], ["O", 0.7019, 0.8893, 0.7226], ["Ti", 0.1884, 0.8351, 0.9037], ["Ti", 0.2557, 0.1777, 0.5224], ["Ti", 0.5834, 0.9103, 0.1687], ["Al", 0.4296, 0.6149, 0.7018], ["O", 0.2767, 0.0918, 0.1807], ["O", 0.9781, 0.3986, 0.461], ["O", 0.6595, 0.8337, 0.0355], ["O", 0.6085, 0.1822, 0.4645], ["Ti", 0.9688, 0.5728, 0.4028], ["O", 0.2834, 0.4932, 0.0378], ["O", 0.6073, 0.978, 0.5454], ["Ti", 0.1818, 0.5639, 0.5924], ["Ti", 0.0925, 0.0049, 0.7215], ["O", 0.3897, 0.084, 0.9629], ["O", 0.6923, 0.1543, 0.7022], ["O", 0.5297, 0.2349, 0.8466], ["O", 0.895, 0.4258, 0.7774], ["Ti", 0.3822, 0.5965, 0.9678], ["Al", 0.95, 0.1309, 0.1901], ["O", 0.2767, 0.6561, 0.6775], ["O", 0.6354, 0.9356, 0.3175], ["O", 0.6727, 0.7194, 0.4781], ["O", 0.0447, 0.7899, 0.9382], ["O", 0.4551, 0.4637, 0.2148], ["Ti", 0.6721, 0.5672, 0.5454], ["O", 0.8678, 0.6816, 0.3356], ["Al", 0.6917, 0.1743, 0.151], ["O", 0.5324, 0.9025, 0.848], ["Ti", 0.9128, 0.2436, 0.4434], ["O", 0.2808, 0.8406, 0.5344], ["O", 0.8131, 0.9045, 0.4174], ["Ti", 0.9226, 0.9441, 0.5261], ["O", 0.3858, 0.2378, 0.5811], ["O", 0.2226, 0.9053, 0.0298], ["O", 0.177, 0.2792, 0.4356], ["O", 0.9009, 0.6381, 0.7787], ["O", 0.6239, 0.292, 0.2364], ["Ti", 0.6913, 0.0289, 0.4309], ["O", 0.3868, 0.4444, 0.7263], ["O", 0.9403, 0.0271, 0.6725], ["Ti", 0.9929, 0.1907, 0.9119], ["O", 0.3017, 0.4798, 0.52], ["Ti", 0.7163, 0.6694, 0.0661], ["O", 0.9547, 0.1953, 0.0564], ["O", 0.2778, 0.7001, 0.9104], ["O", 0.7334, 0.6019, 0.9289], ["O", 0.6741, 0.2687, 0.0314], ["O", 0.784, 0.2979, 0.3979], ["Ti", 0.1911, 0.9626, 0.1716], ["Ti", 0.5649, 0.3859, 0.1007], ["Ti", 0.6284, 0.3337, 0.3841], ["Ti", 0.6875, 0.9079, 0.8928], ["O", 0.8266, 0.8209, 0.8699], ["Al", 0.4127, 0.0048, 0.8409], ["O", 0.0788, 0.3074, 0.8692], ["O", 0.4724, 0.3779, 0.4304], ["O", 0.0627, 0.9568, 0.4687], ["O", 0.6375, 0.7327, 0.2246], ["O", 0.4265, 0.6378, 0.3437], ["O", 0.8559, 0.1981, 0.8273], ["Ti", 0.5525, 0.8973, 0.6792], ["Ti", 0.6869, 0.213, 0.8692], ["O", 0.4216, 0.269, 0.1209], ["O", 0.0452, 0.0089, 0.1898], ["Ti", 0.7602, 0.5217, 0.79], ["O", 0.2527, 0.4457, 0.2927], ["O", 0.0265, 0.4869, 0.2809]]}, "run_times": ["r²SCAN and HSE06 on the channel's crystal in our DFT code (8 atoms): 279 s on 16 vCPUs (AMD EPYC).", "melt and quench of the insulator on the channel with PET-MAD, 10 runs (245 atoms): 866 to 1,718 s each on 16 vCPUs (AMD EPYC, Intel Xeon).", "r²SCAN relaxation of the stack in our DFT code, 10 runs (245 atoms): 226 to 738 s each on 16 vCPUs (AMD EPYC, Intel Xeon).", "melt, quench and vibrations of the glass with PET-MAD, on its energy's gradient, 6 runs (116 atoms): 3,878 to 4,154 s each on 4 vCPUs (AMD EPYC).", "r²SCAN relaxation of the glass in our DFT code, 6 runs (116 atoms): 166 to 371 s each on 16 vCPUs (AMD EPYC).", "levels of the glass in our DFT code, once with HSE06 and twice with dielectric-dependent PBE0, 6 runs (116 atoms): 384 to 989 s each on 16 vCPUs (AMD EPYC, Intel Xeon)."]}